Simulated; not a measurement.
{"formula": "BaLa8Co4", "space_group": "I4/m", "property": "Bader charges", "method": {"name": "r²SCAN, with Bader's analysis of the density", "program": "our DFT code", "known_error": "In our tests on over 100 crystals, our DFT code's and VASP's mean charges of an element differed by 0.01 e in the median, and by about 0.3 e at most, in perchlorates, where our DFT code's match a calculation with all the electrons."}, "notes": ["Sites are numbered by element in the order of the structure's list, and are given only where an element's atoms differ by 0.05 e or more.", "A Bader charge is not an oxidation state: in a salt it's usually smaller, and in an alloy it also counts how the atoms share the space.", "Our own script averages the atoms' charges, and gives any maximum of the density on a bond between two like atoms of a non-metal or metalloid to those atoms.", "Electrons between the atoms, as in an electride, count as an atom's unless the density has a maximum there.", "The remaining notes are on the crystal's structure and ground state.", "r²SCAN puts the magnetic metals Cr, Fe and Co too low in energy beside many of their compounds, so one that has been made can seem unstable, most of all where that element is among its competing phases."], "values": {"mean_charges_e": {"Ba": 0.41, "La": 0.74, "Co": -1.59}, "charges_of_unlike_sites_e": {"La1": 0.82, "La2": 0.66}, "mean_basin_volumes_Å3": {"Ba": 44.5, "La": 33.0, "Co": 26.6}}, "structure": {"cell": {"a": 13.904, "c": 4.291}, "sites": [["Ba", "2a", 0, 0, 0], ["La", "8h", 0.0421, 0.3369, 0], ["La", "8h", 0.3021, 0.348, 0], ["Co", "8h", 0.1468, 0.6728, 0]], "relaxed_in": "r²SCAN", "starting_structure": "a calculated one from the Alexandria database"}, "ground_state": {"method": "r²SCAN", "program": "our DFT code", "energy_above_hull_meV_per_atom": 86, "magnetic_order": "none"}, "run_times": {"this_property": ["Our DFT code, r²SCAN single point with Bader charges (13 atoms, 324 k-points): 22 s on 16 vCPUs (AMD EPYC)."]}}